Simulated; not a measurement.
{"material": "amorphous SiO₂/largely crystalline HfO₂ with an oxide layer of 75% Mo and 25% Ba", "family": "dipole layers between amorphous silica and largely crystalline hafnia", "design": {"dopant": "Mo", "codopant": "Ba", "share": 25}, "added_cations_1e14_per_cm2": {"Ba": 1.81, "Mo": 5.44}, "method": "Learned potentials made this structure. NEP89 quenched the two films, and PET-MAD relaxed them, and then, with every mass set to 25 u, melted the middle of the stack at 5000 K, held it at 3200 K for 4.5 ps, cooled it to 1400 K in 9 ps and then to 100 K, and relaxed it. r²SCAN in our DFT code at 500 eV (PAW, Γ point, dipole correction) then relaxed it for up to 12 steps, towards 0.12 eV/Å. Atoms tagged 0 stayed where the potentials put them, and those tagged 2 moved as one body. The undoped stacks' and crystalline oxides' values were calculated beforehand in our DFT code, with the same PAW files. A threshold shift is the vacuum step of a blank, which is the same stack with a layer of HfO₂, less this stack's.", "check_against_measurements": {"summary": "This method missed its check against measured shifts twice. At first, against the stack with no layer, only three of La, Al, Y, Mg and Sc had the right sign, where four were asked. The blank was brought in after that, and Ti, Ta, Sr and three lanthanides were tried, the last with Y standing in for them in the melt. Differences between layers were then 0.32 V off (root mean square), where 0.25 was allowed and predicting no change gives 0.44. Against the blank, ten of the 11 shifts were too negative, and two of the three measured as positive weren't reproduced. The most negative shift was about twice the largest reported for it, and for the four new elements with negative measured shifts, differences were no better than predicting none. So the check supports a large change's direction, and not its size. Most measured doses are unknown, and two values are inferred from abstracts. The other elements, and the gap, thickness and energy, are unchecked.", "properties": {"threshold shift": {"bar": "missed, with differences between layers 0.32 V off, where 0.25 was allowed and predicting no change gives 0.44, and two of three measured positive shifts not reproduced", "least_change_taken_as_resolved": "0.75 V"}}}, "limits": "There is no silicon channel, gate metal or fixed charge, and the layer was put at the interface by hand. The potentials have no explicit long-range electrostatics. PET-MAD's energies favour large dipoles more than r²SCAN's do, so it probably exaggerates differences between layers. The slab's free faces can set its gap. The melt's height is fixed by an assumed volume for each oxide, which the added thickness mostly repeats.", "zero_of_the_shifts": "The blank only adds HfO₂ to HfO₂, which should shift nothing, yet its vacuum step lies 0.26 ± 0.05 V from that of the stack with no layer, for an unknown cause. So the zero of these shifts is unsure by about that much, and those from the blank were mostly more negative than the measured ones.", "cells": 125, "threshold_shift_V": {"mean": -0.727, "standard_error": 0.089}, "added_thickness_angstrom": {"mean": 4.155, "standard_error": 0.031}, "slab_gap_r2SCAN_plus_HSE06_opening_eV": {"mean": 3.169, "standard_error": 0.05}, "energy_per_cation_from_crystalline_oxide_eV": {"mean": -0.827, "standard_error": 0.036}, "single_cells_shifts_V": [-0.05, 0.26, -0.86, -2.27, 0.09, -0.82, -0.77, -1.18, 0.73, -0.1, -1.93, 0.88, -1.75, -1.23, -0.09, 1.34, 0.11, -1.66, 0.06, 0.12, -1.82, -0.02, -1.05, -0.13, 0.13, 0.41, -1.51, -0.54, -1.76, -0.02, -0.16, -1.7, -0.26, -0.35, -0.4, 1.09, -1.05, -1.57, 1.23, 0.58, -0.92, -3.44, -1.19, -1.72, -3.24, 0.17, 0.45, -0.34, -0.18, -1.0, -0.74, 0.45, 1.28, 0.03, -0.27, -0.97, -1.38, 0.96, -0.73, -0.67, 0.38, -1.09, -0.96, -0.57, -1.4, -0.32, -1.48, -1.42, -0.53, 0.12, 1.06, 0.31, -0.9, -1.39, -3.14, -1.14, -1.31, -0.9, -1.29, -1.4, -0.1, -1.32, -2.77, -1.27, -0.99, -0.18, -1.39, 0.14, -0.0, -0.85, -1.93, -0.17, -0.01, -1.18, -0.81, -1.21, -1.45, -1.57, -1.62, -3.0, 0.73, -0.61, -0.09, -0.29, -0.81, -1.49, -2.81, -0.23, -1.45, 0.01, -0.48, 0.8, -0.99, -2.01, -0.44, -2.6, -1.64, -0.71, -0.95, -0.98, -2.09, 1.4, -1.41, -0.26, -0.98], "report": "Means over 125 cells, each ± its standard error. Learned potentials melted, quenched and relaxed them, and r²SCAN relaxed their middles further.\nLeft out: 3 because the gap was under 0.2 eV.\nThreshold shift from the blank: −0.73 ± 0.09 V. Single cells scatter by 1.00 V, with quartiles of −1.39, −0.81 and −0.02 V.\nThat is a dipole of −0.27 ± 0.03 D for each added cation, counted positive where the hafnia's side is positive.\nFrom the stack with no layer, the shift would be −0.46 ± 0.09 V. The check against measurements didn't settle which zero is better.\nFormal ionic charges on the same atoms, with no electronic screening, would give +0.17 ± 0.47 V from the blank.\nIn 4 of the cells, HSE06 at fixed atoms moves the shift by −0.04 ± 0.03 V. That isn't included.\nNo measured shift was compared for Ba.\nNo measured shift was compared for Mo.\nBa: effective coordination number 5.8, with Ba–O bonds of 2.73 Å. Of its oxygens, 27% also bind Si and 32% Hf. Its depths have a standard deviation of 1.6 Å.\nMo: effective coordination number 4.0, with Mo–O bonds of 1.79 Å. Of its oxygens, 13% also bind Si and 46% Hf. Its depths have a standard deviation of 1.8 Å.\nAgainst the stack with no layer, Si–O–Si bridges change by +1.7 ± 0.1 a cell, and oxygens on just one Si by −3.2 ± 0.3. Against the blank, whose HfO₂ itself opens about two bridges, they change by +3.7 ± 0.1 and −7.3 ± 0.3.\nThickness added to the stack with no layer: +4.16 ± 0.03 Å. The melt was held 3.93 Å taller, by an assumed 54.1 Å³ for each added cation with its oxygen, so this thickness mostly repeats an input.\nGap of the whole slab: 3.17 ± 0.05 eV, against 5.09 in the blank. It is r²SCAN's mean of 2.12 eV, plus the 1.05 eV that HSE06 adds in 4 of the cells.\nIn r²SCAN the highest filled state lies 95% on O, with 44% in the two unmelted outer layers. In r²SCAN the lowest empty state lies 58% on Mo, 38% on O, with 1% in the two unmelted outer layers. A state's shares are as our DFT code divides it among the atoms, and another division would give other shares.\nEnergy to take in a cation from BaO (space group 225, relaxed in r²SCAN in VASP) and MoO₃ (space group 52, relaxed in r²SCAN in VASP): −0.83 ± 0.04 eV. It includes what the fast quench leaves in the glass.\nr²SCAN's root mean square force on the melted atoms was 0.25 eV/Å before it relaxed them. The largest force left in a cell has a median of 0.11 eV/Å, and is at most 2.72.", "run_times": ["melt and quench of 2 cells with the learned potential PET-MAD, 64 runs (172 atoms): 2,215 to 5,011 s each on 4 vCPUs (AMD EPYC, Intel Xeon).", "r²SCAN relaxation in our DFT code, 128 runs (172 atoms): 112 to 2,247 s each on 16 vCPUs (AMD EPYC, Intel Xeon).", "HSE06 single point in our DFT code, 4 runs (172 atoms): 556 to 752 s each on 16 vCPUs (AMD EPYC, Intel Xeon)."]}